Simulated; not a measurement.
{"formula": "Mg5SnO4(BO3)2", "space_group": "C2/m", "property": "Bader charges", "method": {"name": "r²SCAN, with Bader's analysis of the density", "program": "our DFT code", "known_error": "In our tests on over 100 crystals, our DFT code's and VASP's mean charges of an element differed by 0.01 e in the median, and by about 0.3 e at most, in perchlorates, where our DFT code's match a calculation with all the electrons."}, "notes": ["Sites are numbered by element in the order of the structure's list, and are given only where an element's atoms differ by 0.05 e or more.", "A Bader charge is not an oxidation state: in a salt it's usually smaller, and in an alloy it also counts how the atoms share the space.", "Our own script averages the atoms' charges, and gives any maximum of the density on a bond between two like atoms of a non-metal or metalloid to those atoms.", "The values leave out spin–orbit coupling.", "The remaining notes are on the crystal's structure and ground state.", "The gap in r²SCAN is typically 20 to 30% too narrow, by our tests."], "values": {"mean_charges_e": {"Mg": 1.76, "Sn": 2.54, "B": 2.41, "O": -1.62}, "charges_of_unlike_sites_e": {"O1": -1.69, "O2": -1.69, "O3": -1.68, "O4": -1.69, "O5": -1.59, "O6": -1.69, "O7": -1.69, "O8": -1.68, "O9": -1.69, "O10": -1.6, "O11": -1.6, "O12": -1.59, "O13": -1.53, "O14": -1.53, "O15": -1.57, "O16": -1.57}, "mean_basin_volumes_Å3": {"Mg": 4.6, "Sn": 9.7, "B": 1.6, "O": 14.1}}, "structure": {"cell": {"a": 18.701, "b": 6.117, "c": 15.509, "beta": 127.07}, "sites": [["Mg", "4g", 0, 0.2395, 0], ["Mg", "4h", 0, 0.2413, 0.5], ["Mg", "4i", 0.0583, 0, 0.3797], ["Mg", "4i", 0.177, 0, 0.1177], ["Mg", "4i", 0.2431, 0, 0.9981], ["Mg", "4i", 0.2451, 0, 0.5002], ["Mg", "8j", 0.1391, 0.2526, 0.782], ["Mg", "8j", 0.1429, 0.2449, 0.282], ["Sn", "4i", 0.3221, 0, 0.8843], ["Sn", "4i", 0.437, 0, 0.6136], ["B", "4i", 0.0397, 0, 0.8588], ["B", "4i", 0.1809, 0, 0.6381], ["B", "4i", 0.3161, 0, 0.3577], ["B", "4i", 0.4553, 0, 0.1391], ["O", "4i", 0.0465, 0, 0.2371], ["O", "4i", 0.0527, 0, 0.9567], ["O", "4i", 0.0959, 0, 0.5429], ["O", "4i", 0.1121, 0, 0.8552], ["O", "4i", 0.1907, 0, 0.7355], ["O", "4i", 0.2426, 0, 0.3585], ["O", "4i", 0.2572, 0, 0.6439], ["O", "4i", 0.3067, 0, 0.2629], ["O", "4i", 0.3831, 0, 0.1411], ["O", "4i", 0.4035, 0, 0.4554], ["O", "4i", 0.4473, 0, 0.044], ["O", "4i", 0.4577, 0, 0.7647], ["O", "8j", 0.0197, 0.2536, 0.6429], ["O", "8j", 0.1232, 0.254, 0.1429], ["O", "8j", 0.155, 0.2582, 0.4229], ["O", "8j", 0.2321, 0.2583, 0.0771]], "relaxed_in": "r²SCAN", "starting_structure": "a calculated one from the Alexandria database"}, "ground_state": {"method": "r²SCAN", "program": "our DFT code", "energy_above_hull_meV_per_atom": 0, "magnetic_order": "none"}, "run_times": {"this_property": ["Our DFT code, r²SCAN single point with Bader charges (72 atoms, 48 k-points): 58 s on 16 vCPUs (Intel Xeon)."]}}